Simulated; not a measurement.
{"formula": "CdSnAs2", "space_group": "I-42d", "property": "the elastic constants, and the bulk, shear and Young's moduli", "method": {"name": "small strains, starting from the crystal as relaxed in OFR2", "program": "VASP 6.6.1", "run_in": "OFR2", "as_run": ["VASP strained the relaxed crystal, in OFR2."], "in_general": "The cell is strained slightly along each independent direction, its atoms are relaxed, and the elastic constants are read from the stresses, in the ground state's own method and magnetic order. The moduli are Hill's means for a dense polycrystal at 0 K. They say how a perfect crystal gives at first, and nothing of when it yields or breaks. Our DFT code, VASP or ABINIT gives the forces and stresses, and our own scripts fit the constants to them. Outside our DFT code they also relax the atoms, and they correct VASP's stress for its cutoff."}, "notes": ["VASP strained the relaxed crystal, in OFR2."], "structure": {"cell": {"a": 6.105, "c": 11.962}, "sites": [["Cd", "4a", 0, 0, 0], ["Sn", "4b", 0, 0, 0.5], ["As", "8d", 0.2525, 0.25, 0.125]], "relaxed_in": "OFR2", "starting_structure": "a calculated one from the Materials Project"}, "values": {"bulk_modulus_in_GPa": 58, "shear_modulus_in_GPa": 25, "Young's_modulus_in_GPa": 65}, "notes_on_the_results": {"notes": ["Elastic constants in GPa (atoms relaxed under strains of about 1%, x along a and y in the plane of a and b): C₁₁ = 79.7, C₁₂ = 47.7, C₁₃ = 48.0, C₃₃ = 78.3, C₄₄ = 33.9, C₆₆ = 33.4.", "A polycrystal, by Hill's mean: bulk modulus 58.3 GPa, shear modulus 24.8 GPa, Young's modulus 65.1 GPa, Poisson's ratio 0.31."]}, "run_times": {"this_calculation": ["The learned potential PET-OMat, finite-difference Hessian to precondition DFT's relaxation, 4 runs (8 atoms): 10 to 11 s each on 4 vCPUs (AMD EPYC), summing to 41 s.", "VASP, OFR2 relaxation in a fixed cell for the elastic constants, 4 runs (8 atoms, 11×11×11 k-mesh): from 13 min (2 steps) to 58 min (3 steps) on 32 vCPUs (AMD EPYC), summing to 2.7 h.", "Together these used 85 vCPU-hours."]}}